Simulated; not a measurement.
{"formula": "BiMnAlO5", "space_group": "Pbam", "property": "magnetic ground state among collinear orders", "method": {"name": "r²SCAN+U (U = 1.7 eV on Mn)", "program": "dft", "known_error": "On oxides and halides with a U in our tests, it told rightly whether a magnet has a net moment or is an antiferromagnet in 158 of 184, missed measured ordered moments by 0.3 μB on average, and gave an order to 10 of 11 that really have none. Its competing phases and elements may have used any of our builds. Put on one zero, their energies agreed within 0.13 meV per atom in nine of ten, but about one magnetic run in fifty ended in another state."}, "notes": ["The moments are spins alone, and a site's is that within a sphere whose radius is about 0.4 of its atom's shortest bond.", "The values with spin–orbit coupling rest on a further run, with no atom moved and the spins started along c. All the others leave it out.", "In our tests on oxides, the gap in r²SCAN with a U missed measured ones by 0.5 eV on average, and was about as often too wide as too narrow."], "caution": "Some of these results are doubtful; see the notes after them.", "values": {"magnetic_order": "antiferromagnetic", "kind_of_order_is_decided_in_this_method": true, "net_moment_μB_per_formula_unit": 0.0, "site_moments_μB": {"Mn": [2.58, -2.58]}, "with_spin_orbit": {"sizes_of_spin_moments_μB": {"Mn": 2.57}}, "without_it_on_the_same_k_points": {"sizes_of_spin_moments_μB": {"Mn": 2.58}}, "list_of_orders": [{"order": "the ground state's order (spins opposed in all of the Mn–Mn pairs at 2.77 Å, none at 2.92 Å, all at 5.62 Å and none at 7.38 Å)", "energy_meV_per_magnetic_atom": -12.8}, {"order": "spins opposed in all of the Mn–Mn pairs at 2.77 Å, none at 2.92 Å, half at 5.62 Å and all at 7.38 Å", "energy_meV_per_magnetic_atom": -10.2}, {"order": "spins opposed in all of the Mn–Mn pairs at 2.77 Å, none at 2.92 Å, half at 5.62 Å and none at 7.38 Å", "energy_meV_per_magnetic_atom": -10.2}, {"order": "spins opposed in all of the Mn–Mn pairs at 2.77 Å, none at 2.92 Å, none at 5.62 Å and none at 7.38 Å", "energy_meV_per_magnetic_atom": -7.4}, {"order": "parallel spins", "energy_meV_per_magnetic_atom": 0}]}, "structure": {"cell": {"a": 7.405, "b": 8.473, "c": 5.67}, "sites": [["Bi", "4g", 0.1413, 0.3341, 0], ["Mn", "4e", 0, 0, 0.2583], ["Al", "4h", 0.1103, 0.6418, 0.5], ["O", "4f", 0, 0.5, 0.2891], ["O", "4g", 0.1551, 0.0523, 0], ["O", "4h", 0.1583, 0.0703, 0.5], ["O", "8i", 0.1034, 0.7938, 0.2604]], "relaxed_in": "r²SCAN+U (U = 1.7 eV on Mn)", "starting_structure": "a calculated one from the Materials Project"}, "ground_state": {"method": "r²SCAN+U", "program": "dft", "energy_above_hull_meV_per_atom": 15}, "notes_on_the_results": {"notes": ["By their coarse meshes of k-points, the list's energies can be several meV off.", "Spins are opposed in all of the Mn–Mn pairs at 2.74 Å and in none at 2.93 Å.", "This is the lowest state found from 18 collinear starts. The list's distances and energies, per Mn, are from rougher runs with fewer k-points, on the structure relaxed from parallel spins. With the two compared states relaxed and with the full k-points, this state lies 15.8 meV per Mn below parallel spins. The list leaves out further states, from −6.6 up."]}}